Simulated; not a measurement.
{"formula": "RbSnPS4", "space_group": "P2_1/m", "property": "refractive index and optical absorption", "method": {"name": "r²SCAN+rVV10 by independent particles, moved to HSE06's gap, without excitons, local fields, phonons or spin–orbit coupling", "program": "dft", "known_error": "In our tests on 54 crystals with direct gaps over 1.2 eV, it missed the refractive index measured below the gap by 3% on average, while Abbe numbers were about a quarter too high, and absorption near the edge was often only half the measured."}, "notes": ["Local fields, which are strong in a molecule or a molecular ion, would lower the index most along its bonds, and can halve the birefringence.", "The onsets share the error of HSE06's gap. In our tests on 150 semiconductors to which it gave 1 to 4 eV, HSE06 missed the measured gap by 0.3 eV on average, and was up to about 1 eV too narrow in ionic ones.", "Coordinates of k are in the reciprocal axes of the conventional cell.", "The remaining notes are on the crystal's structure and ground state.", "The gap in r²SCAN+rVV10 is typically 20 to 30% too narrow, by our tests."], "structure": {"cell": {"a": 6.234, "b": 6.602, "c": 9.364, "beta": 111.78}, "sites": [["Rb", "2e", 0.1626, 0.25, 0.4138], ["Sn", "2e", 0.2824, 0.25, 0.9953], ["P", "2e", 0.6937, 0.25, 0.7987], ["S", "2e", 0.8759, 0.25, 0.0362], ["S", "2e", 0.9223, 0.25, 0.6918], ["S", "4f", 0.5095, 0.4985, 0.2562]], "relaxed_in": "r²SCAN+rVV10", "starting_structure": "a calculated one from the Alexandria database"}, "values": {"refractive_index_at_long_wavelengths": 2.43, "electronic_permittivity": 5.91, "refractive_index_at_589_nm": 2.64, "refractive_index_at_589_nm_by_polarisation": {"nearly perpendicular to the ab plane": 2.5, "along b": 2.67, "at 9° from a": 2.74}, "birefringence_at_long_wavelengths": 0.127, "birefringence_at_589_nm": 0.24, "abbe_number": null, "onset_of_direct_absorption_at_1_per_μm_eV": 2.51, "onset_above_band_gap_eV": 0.07, "onset_of_direct_absorption_at_10_per_μm_eV": 3.28, "direct_absorption_at_589_nm_per_μm": 0, "efficiency_of_an_ideal_solar_cell_0.5_μm_thick_by_direct_absorption_percent": 12.1}, "ground_state": {"method": "r²SCAN+rVV10", "program": "dft", "energy_above_hull_meV_per_atom": 13, "magnetic_order": "none"}, "notes_on_the_results": {"notes": ["Every transition is moved up by 0.43 eV, which makes the least direct gap 2.45 eV, as in HSE06. The band gap in HSE06 is 2.43 eV, and without phonons nothing is absorbed between the two.", "The transition across r²SCAN+rVV10's least direct gap, at a point near k = (0.5, 0.36, −0.02), is weak: its Kane energy 2|p|²/m is 0.55 eV, as a mean over polarisations. The first transition at that point whose mean Kane energy is 1 eV or more lies 0.67 eV higher.", "Some polarisation reaches 1 per μm at 2.46 eV, and at 2.80 eV all of them do, a spread of 0.34 eV. The first polarisation lies at 8° from a and the last perpendicular to the ab plane, 82° apart.", "Up to 9 eV, the mean ε₂, smoothed by 0.1 eV, has peaks of 8.7 at 5.3 eV and 5.7 at 8.0 eV.", "The mean index rises by 0.2956 from 656 to 486 nm, for an Abbe number of 5.5, which doesn't count, since the crystal absorbs at or near those wavelengths.", "Sunlight (AM1.5G) offers 7.0 mA/cm² above the band gap of 2.43 eV, of which a film 500 nm thick on a mirror, with no reflection at its front, absorbs 6.2. With only the radiative loss of a perfect absorber with that gap, a film's efficiency would be 12.1%.", "The remaining notes are on the crystal's structure and ground state.", "The crystal lies 13 meV per atom above another structure of this formula, one built by analogy with a form of KSnPS₄, in space group P2_1/c."]}, "run_times": {"this_property": ["HSE06 single point with band energies (14 atoms, 24 k-points, bands at 7 k-points): 25 s on 16 vCPUs (Intel Xeon).", "r²SCAN+rVV10 single point with independent-particle optics (14 atoms, 54 k-points, 117 bands, k·p interpolation between the k-points): 64 s on 4 vCPUs (Intel Xeon).", "r²SCAN+rVV10 single point with independent-particle optics (14 atoms, 54 k-points, 1 k-point for the optics, 25 empty bands): 47 s on 4 vCPUs (Intel Xeon).", "Together these used 14 vCPU-minutes."]}}